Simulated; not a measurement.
{"formula": "La6PdZn", "space_group": "I4/mmm", "property": "plasma frequency and Fermi velocity", "method": {"name": "r²SCAN", "program": "The DFT code and BoltzTraP2 26.3.1", "known_error": "In our tests on 28 metals, its plasma frequencies missed the measured ones by 13% in the median and were mostly too high, most of all in the magnets Fe and FeSn, at 1.7 and 2.6 times the measured."}, "notes": ["BoltzTraP2 interpolated the bands from 1937 irreducible k-points. The sums over the Fermi surface are at 300 K, without spin–orbit coupling. The plasma frequency is Drude's, unscreened. All electrons are taken to have one mean free path λ, which isn't calculated. Correlations that make electrons heavier are left out.", "These are the figures of the magnetic order that is given, and can change much with that order.", "The remaining notes are on the crystal's structure and ground state.", "r²SCAN can give a metal moments that are too large, or that the real one lacks, and can choose the wrong order."], "values": {"plasma_frequency_eV": 2.89, "rms_fermi_velocity_1e5_m_per_s": 3.22, "resistivity_times_mean_free_path_1e-16_ohm_m2": 20.5, "lowest_plasma_frequency_eV": 1.19, "highest_plasma_frequency_eV": 3.43, "resistivity_times_mean_free_path_along_best_axis_1e-16_ohm_m2": 14.8, "resistivity_times_mean_free_path_along_worst_axis_1e-16_ohm_m2": 88.9}, "structure": {"cell": {"a": 5.33, "c": 17.933}, "sites": [["La", "4e", 0, 0, 0.2523], ["La", "8g", 0, 0.5, 0.1003], ["Pd", "2a", 0, 0, 0], ["Zn", "2b", 0, 0, 0.5]], "relaxed_in": "r²SCAN", "starting_structure": "a calculated one from the Alexandria database"}, "ground_state": {"method": "r²SCAN", "program": "dft", "energy_above_hull_meV_per_atom": 42, "magnetic_order": "antiferromagnetic"}, "notes_on_the_results": {"notes": ["The plasma frequency is 3.43 eV in the ab plane and 1.19 along c, with a root mean square of 2.89. On their own k-mesh, these sums have 0.98 states per eV and atom at the Fermi level.", "The resistivity times λ is 14.8 × 10⁻¹⁶ Ω m² in the ab plane and 88.9 along c, with a harmonic mean of 20.5."]}, "run_times": {"this_property": ["r²SCAN single point with band energies, 15 runs (16 atoms, 196 k-points, spin-polarised): from 64 s (bands at 26 k-points) to 4.0 min (bands at 484 k-points) on 16 vCPUs, summing to 36 min.", "BoltzTraP2, band interpolation and Boltzmann transport, 6 runs (16 atoms, 26 bands): from 4 s (26 irreducible k-points) to 43 s (1,937 irreducible k-points) on 4 vCPUs (AMD EPYC), summing to 72 s.", "Together these used 9.7 vCPU-hours."]}}